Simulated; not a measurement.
{"formula": "Na2Cu(NO3)4", "space_group": "P2_1/c", "property": "magnetic ground state among collinear orders", "method": {"name": "r²SCAN+U (U = 3 eV on Cu)", "program": "dft", "known_error": "It can choose the wrong order, or give one to a crystal that really has none, and on three antiferromagnets of divalent Cu in our tests, r²SCAN with a U made the strongest coupling 1.3 to 1.9 times the measured one. Its competing phases and elements may have used one too. Put on one zero, their energies agreed within 0.13 meV per atom in nine of ten, but about one magnetic run in fifty ended in another state."}, "notes": ["The moments are spins alone, and a site's is that within a sphere whose radius is about 0.4 of its atom's shortest bond.", "A label such as O2 counts that element's sites, in the structure's order.", "In our tests on ten oxides and oxychlorides of divalent Cu, the gap in r²SCAN with a U missed measured ones by 0.4 eV on average, and was from 1.0 too narrow to 0.4 too wide."], "caution": "Some of these results are doubtful; see the notes after them.", "values": {"magnetic_order": "ferromagnetic", "kind_of_order_is_decided_in_this_method": false, "net_moment_μB_per_formula_unit": 1.0, "magnetisation_T": 0.048, "site_moments_μB": {"Cu": 0.69, "O2": 0.05, "O3": 0.06}}, "structure": {"cell": {"a": 6.988, "b": 7.692, "c": 8.954, "beta": 91.09}, "sites": [["Na", "4e", 0.2782, 0.0624, 0.3859], ["Cu", "2a", 0, 0, 0], ["N", "4e", 0.1432, 0.1017, 0.728], ["N", "4e", 0.3035, 0.7117, 0.5605], ["O", "4e", 0.0464, 0.5255, 0.1901], ["O", "4e", 0.1509, 0.1459, 0.8675], ["O", "4e", 0.1676, 0.701, 0.462], ["O", "4e", 0.2347, 0.1908, 0.6406], ["O", "4e", 0.3227, 0.5955, 0.6542], ["O", "4e", 0.4088, 0.6594, 0.0547]], "relaxed_in": "r²SCAN+U (U = 3 eV on Cu)", "starting_structure": "a calculated one from the Materials Project"}, "ground_state": {"method": "r²SCAN+U", "program": "dft", "energy_above_hull_meV_per_atom": 0}, "notes_on_the_results": {"notes": ["The lowest orders that were compared lie within 1 meV per magnetic atom of each other, so in this method the crystal would order only below about 10 K, if at all, unless other pairs of spins couple more strongly.", "The magnetic order is undecided, since the lowest states are too close to rank with confidence. One of them has opposed spins and no net moment, and the values are for another.", "This is the lowest state found from seven collinear starts. The gap depends on the order: in r²SCAN+U and on the same k-points, another state, with opposed spins and no net moment, has a gap that is 0.07 eV wider.", "The electrons with a U may settle in several states, and this is the lowest that a search found in this cell."]}}